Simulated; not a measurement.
{"formula": "WOBr4", "space_group": "I4", "property": "point defect", "of": {"defect": "O on Br's site"}, "method": {"name": "HSE06 supercell at one k-point, with the atoms held where r²SCAN+rVV10 left them after a search in PBEsol, and corrected for its size", "program": "VASP 6.6.1, with our DFT code for the band gap and the permittivities, and pydefect 0.10.1 for the correction"}, "notes": ["Charges from +1 to −1 were calculated, in a supercell of 48 atoms whose images lie 11.9 Å apart. There, at one mean-value k-point, away from Γ, VASP relaxed nine defect structures with PBEsol, and then, with r²SCAN+rVV10, the best at each charge that the defect held. A relaxation stops, often at its first step in the second functional, once it is predicted to gain under 4 meV more in the first or 8 meV in the second, and that gain is counted. One that runs out of steps may have up to 50 meV left. The size correction (after Kumagai and Oba) uses a static permittivity of 8.2 to 9.4 by axis.", "Only the nearest neighbours are listed, so longer bonds may be left out.", "The remaining notes are on the crystal's structure and ground state.", "The gap of a halide in r²SCAN+rVV10 is typically 25 to 35% too narrow, by our tests.", "With spin–orbit coupling a gap in r²SCAN+rVV10 is usually too narrow, so it needn't be nearer the real one than the gap without."], "caution": "Some of these results are doubtful; see the notes after them.", "values": {"host_band_gap_eV": 1.8, "stable_charges": [1, 0, -1], "transition_levels": [{"charges": "+1/0", "above_valence_band_eV": 0.56, "below_conduction_band_eV": 1.24}, {"charges": "0/-1", "above_valence_band_eV": 1.11, "below_conduction_band_eV": 0.69}]}, "structure": {"cell": {"a": 9.03, "c": 3.85}, "sites": [["W", "2a", 0, 0, 0], ["O", "2a", 0, 0, 0.4557], ["Br", "8c", 0.0715, 0.7388, 0.9377]], "relaxed_in": "r²SCAN+rVV10", "starting_structure": "a calculated one from the Materials Project"}, "ground_state": {"method": "r²SCAN+rVV10", "program": "our DFT code", "energy_above_hull_meV_per_atom": 0, "magnetic_order": "none"}, "notes_on_the_results": {"notes": ["VASP then ran HSE06 on three of the defect's structures and on the perfect cell, with the atoms held. Those are the states that were stable in r²SCAN or might become so, and the hybrid hasn't tested any other charge. The valence-band top is the perfect cell's highest level, moved by r²SCAN's step from its k-point to the true top, and the gap of 1.8 eV is HSE06's by our DFT code. These values leave out spin–orbit coupling, which narrows the ground state's gap by 0.21 eV.", "As the Fermi level rises through the gap, the defect's charge goes from +1 to 0, then −1. (+1/0) lies 0.56 eV above the valence-band top and 1.24 eV below the conduction-band bottom. (0/−1) lies 1.11 eV above the valence-band top and 0.69 eV below the conduction-band bottom.", "Counting from the valence-band top, the study from r²SCAN+rVV10's energies, in the same gap, has (+1/0) at 0.42 eV; (0/−1) at 0.99 eV.", "At a charge of −1, it has 1 W at 1.71 Å, where Br had 1 W at 2.46 Å, and lies 0.5 Å off the site. At a charge of 0, with one unpaired electron and 91% of the atoms' spin on two Br, it has 1 W at 1.70 Å, where Br had 1 W at 2.46 Å, and lies 0.4 Å off the site. At a charge of +1, it has 1 W at 1.70 Å, where Br had 1 W at 2.46 Å, and lies 0.4 Å off the site, and one Br atom has moved 1.3 Å off its site, and two Br have formed a bond of 2.60 Å.", "In the study in r²SCAN, the last hole at a charge of +1 is bound hardly more deeply, if at all, than one that traps itself in the perfect crystal, which gains 0.31 eV with its self-interaction avoided. So it may belong or pass to the host, and that charge may not be stable."], "on_the_method": {"known_error": "This sort of defect wasn't checked systematically, but donors' levels deeper than 0.1 eV were 0.3 eV from measured ones on average, and anion vacancies' 0.5 eV."}}, "run_times": {"this_property": ["Our DFT code, r²SCAN single point, 2 runs (6 atoms): 5 s (81 k-points) and 14 s (320 k-points) on 4 vCPUs (AMD EPYC).", "Our DFT code, r²SCAN single point with band energies, 2 runs (6 atoms, 81 k-points): 7 s (bands at 18 k-points) and 14 s (bands at 79 k-points) on 4 vCPUs (AMD EPYC).", "Our DFT code, HSE06 single point with band energies (6 atoms, 162 k-points, bands at 1 k-point): 37 s on 16 vCPUs (AMD EPYC).", "Our DFT code, r²SCAN single point with band energies (6 atoms, 192 k-points, bands at 4 k-points): 12 s on 4 vCPUs (Intel Xeon).", "Our DFT code, r²SCAN DFPT Γ-point phonons, permittivity and Born charges with their ground state (6 atoms, 160 k-points, further k-points of its own for the field's response): 20 s on 16 vCPUs (Intel Xeon).", "pydefect, finite-size charge corrections, 10 runs: 2 to 3 s each on 4 vCPUs, summing to 21 s.", "Its runs, timed or not, include those on the perfect crystal, and the semilocal search for the defect's structures."]}}